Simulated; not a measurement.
{"formula": "Sb2OS2", "space_group": "C2/m", "property": "electronic permittivity and Born charges", "method": {"name": "HSE06 perturbation theory, with the ions held, on the structure from r²SCAN+rVV10", "program": "dft", "known_error": "In our tests of HSE06 on 19 crystals without moments, the electronic permittivity was typically 2% from the measured one, and at worst 35% too low."}, "notes": ["The indices and the reflectance, at normal incidence, hold well below the gap and above the vibrations, and the polarisability is by Clausius and Mossotti's relation. A single permittivity is a mean over directions, and the single index and the reflectance follow from the mean electronic permittivity. The principal indices are listed lowest first, and the birefringence is their spread.", "Tensors have x along a and y in the plane of a and b, and a Born tensor is that of the atom at its site's listed position, with a row for each direction of the field. An element's sites are numbered in the structure's order.", "The structure's stability wasn't tested in HSE06.", "The values leave out spin–orbit coupling.", "The remaining notes are on the crystal's structure and ground state.", "The gap in r²SCAN+rVV10 is typically 20 to 30% too narrow, by our tests."], "caution": "Some of these results are doubtful; see the notes after them.", "structure": {"cell": {"a": 10.997, "b": 4.037, "c": 10.12, "beta": 102.22}, "sites": [["Sb", "4i", 0.1164, 0, 0.3825], ["Sb", "4i", 0.1961, 0, 0.8669], ["O", "4i", 0.258, 0, 0.0702], ["S", "4i", 0.3424, 0, 0.4144], ["S", "4i", 0.4018, 0, 0.7997]], "relaxed_in": "r²SCAN+rVV10", "starting_structure": "a calculated one from the Materials Project"}, "values": {"electronic_permittivity": 7.99, "refractive_index": 2.83, "principal_refractive_indices": [2.576, 2.711, 3.158], "birefringence": 0.582, "reflectance_below_the_gap": 0.228, "electronic_polarisability_Å3_per_formula_unit": 18.3, "electronic_permittivity_tensor": [[6.82, 0, -0.31], [0, 9.98, 0], [-0.31, 0, 7.17]], "born_charges_e": [{"site": "Sb1", "mean": 4.14, "tensor": [[2.51, 0, 0.01], [0, 6.81, 0], [0.51, 0, 3.11]]}, {"site": "Sb2", "mean": 4.3, "tensor": [[2.59, 0, -0.6], [0, 5.03, 0], [-0.72, 0, 5.29]]}, {"site": "O", "mean": -3.26, "tensor": [[-0.76, 0, 0.21], [0, -4.76, 0], [-0.44, 0, -4.25]]}, {"site": "S1", "mean": -2.53, "tensor": [[-2.14, 0, -0.02], [0, -3.35, 0], [-0.5, 0, -2.11]]}, {"site": "S2", "mean": -2.66, "tensor": [[-2.2, 0, 0.41], [0, -3.72, 0], [1.14, 0, -2.05]]}]}, "measured": ["Measured: refractive index 2.74 (kermesite, at 589 nm, middle principal value)."], "ground_state": {"method": "r²SCAN+rVV10", "program": "dft", "energy_above_hull_meV_per_atom": 0, "magnetic_order": "none"}, "notes_on_the_results": {"notes": ["Those differ slightly, which adds to the error of any difference between the runs, and can by itself fail a check.", "The field's first k-mesh was too coarse, so HSE06's response is from a finer one.", "Light that passes straight through the layers has indices of 2.697 and 3.158, which differ by 0.462.", "Where the gap without exact exchange is narrow or closed, as it is here, HSE06's electronic permittivity can be far off."]}, "run_times": {"this_property": ["HSE06 single point (10 atoms, 24 k-points): 13 s on 16 vCPUs (Intel Xeon).", "HSE06 DFPT permittivity and Born charges with their ground state (10 atoms, 24 k-points): 13 min on 16 vCPUs (Intel Xeon).", "r²SCAN DFPT permittivity and Born charges with their ground state (10 atoms, 24 k-points): 42 s on 16 vCPUs (Intel Xeon).", "r²SCAN DFPT permittivity and Born charges with their ground state (10 atoms, 80 k-points, further k-points of its own for the field's response): 27 s on 16 vCPUs (AMD EPYC).", "HSE06 DFPT permittivity and Born charges with their ground state (10 atoms, 108 k-points, further k-points of its own for the field's response): 3.0 min on 32 vCPUs (Intel Xeon).", "Together these used 5.4 vCPU-hours."]}}